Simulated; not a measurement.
{"formula": "NbVO5", "space_group": "P2_1/c", "property": "relaxed structure and formation energy", "method": {"name": "r²SCAN", "program": "dft", "known_error": "On oxides and halides in our tests, it missed measured formation enthalpies by 0.07 eV per atom and volumes by 1% on average. Its competing phases and elements may have used any of our builds. Put on one zero, their energies agreed within 0.13 meV per atom in nine of ten, but about one magnetic run in fifty ended in another state."}, "notes": ["The hull is built from a list of measured and predicted phases of these elements, in the same method. Most of those were relaxed by a learned potential and then loosely by DFT, which in a few left the potential's cell as it was.", "In our tests the cohesive energies of 22 transition metals missed by 0.4 eV per atom on average, and a compound carries its elements' errors in proportion.", "A label such as Nb1 counts that element's sites, in the structure's order.", "The formation energy is relative to bcc Nb, bcc V and O₂ molecules.", "The relaxed crystal is itself among the listed phases, one from the Materials Project.", "In our tests on thirteen oxides of pentavalent V, the gap in r²SCAN was from 13% narrower than the measured one to 30% wider, and more often wider."], "values": {"formation_energy_eV_per_atom": -2.718, "energy_above_hull_meV_per_atom": 0, "cohesive_energy_eV_per_atom": 6.33, "band_gap_eV": 2.44, "gap_is_direct": true, "least_direct_gap_eV": 2.44, "density_g_per_cm3": 3.26, "volume_Å3_per_atom": 16.26, "magnetic_order": "none", "dimensions_of_bonding": 3, "is_polar": false, "nearest_neighbours_Å": {"V–O": 1.67, "Nb–O": 1.87}, "neighbours": {"Nb1 and Nb2": "6 O at 1.87 to 2.10 Å [NbO₆ octahedron, uneven bonds, angles 85 to 95°]", "V1 and V2": "4 O at 1.67 to 1.73 Å [VO₄ tetrahedron]", "O1 and O10": "2 Nb at 1.87 to 1.94 Å (163 to 164° apart)", "O2, O3, O4, O5, O6, O7, O8 and O9": "1 V at 1.67 to 1.73 Å and 1 Nb at 1.95 to 2.10 Å (V–O–Nb 155 to 174°)"}, "shortest_distances_of_other_pairs_Å": {"Nb–V": 3.63, "Nb–Nb": 3.77}, "lowest_mixture_of_other_formulas": [{"formula": "Nb2O5", "space_group": "C2/c", "share_of_atoms": 0.5, "formation_energy_eV_per_atom": -2.889, "structure_is_from": "the Materials Project"}, {"formula": "V2O5", "space_group": "P4/n", "share_of_atoms": 0.5, "formation_energy_eV_per_atom": -2.478, "structure_is_from": "our own calculations"}], "energy_above_that_mixture_meV_per_atom": -35}, "structure": {"cell": {"a": 13.765, "b": 5.521, "c": 13.87, "beta": 120.23}, "sites": [["Nb", "4e", 0.0589, 0.2393, 0.202], ["Nb", "4e", 0.4415, 0.7593, 0.6431], ["V", "4e", 0.1542, 0.7363, 0.0921], ["V", "4e", 0.3461, 0.2367, 0.9382], ["O", "4e", 0.0072, 0.5283, 0.2424], ["O", "4e", 0.0766, 0.744, 0.4497], ["O", "4e", 0.1183, 0.5333, 0.6493], ["O", "4e", 0.1293, 0.0301, 0.6334], ["O", "4e", 0.2043, 0.2497, 0.3396], ["O", "4e", 0.2955, 0.7424, 0.634], ["O", "4e", 0.3797, 0.0339, 0.5311], ["O", "4e", 0.3746, 0.5308, 0.5042], ["O", "4e", 0.4225, 0.2347, 0.3724], ["O", "4e", 0.4949, 0.0271, 0.2355]], "relaxed_in": "r²SCAN", "before_relaxation": {"source": "a calculated one from the Materials Project", "space_group": "P2_1/c", "cell": {"a": 13.979, "b": 5.577, "c": 14.076, "beta": 119.91}, "sites": [["Nb", "4e", 0.0591, 0.2419, 0.2018], ["Nb", "4e", 0.4407, 0.7468, 0.6418], ["V", "4e", 0.154, 0.7335, 0.0916], ["V", "4e", 0.3458, 0.2403, 0.9384], ["O", "4e", 0.0085, 0.5326, 0.2412], ["O", "4e", 0.0748, 0.7416, 0.4491], ["O", "4e", 0.1156, 0.5445, 0.651], ["O", "4e", 0.133, 0.0419, 0.6318], ["O", "4e", 0.2047, 0.2457, 0.337], ["O", "4e", 0.2949, 0.7304, 0.6319], ["O", "4e", 0.3745, 0.0403, 0.5336], ["O", "4e", 0.3756, 0.5371, 0.5012], ["O", "4e", 0.4261, 0.2163, 0.3763], ["O", "4e", 0.4986, 0.0255, 0.2363]]}}, "notes_on_the_results": {"notes": ["DFT reaches this structure both by itself and after a learned potential has taken the relaxation's first steps. No distortion of lower symmetry was looked for, except any that an order of spins or orbitals brings, so the crystal may be unstable against one.", "Through its 6 O, each Nb shares corners with 2 Nb (Nb–O–Nb 163 to 164°) and 4 V. Through its 4 O, each V shares corners with 4 Nb.", "The V₂O₅ in the mixture lies 12 meV per atom below a measured form, which is in space group Pmmn (COD 2020756).", "Another structure of this formula, one from the Materials Project in space group Pnma, is level with the crystal, and its volume is about 2% larger.", "No moments survive from a start with parallel spins.", "The band gap is direct, at Γ."]}, "run_times": {"relaxation_and_ground_state": ["The learned potential PET-OMat, first guess at the structure, which DFT may not use (56 atoms): 18 s on 4 vCPUs (AMD EPYC).", "r²SCAN single point, 3 runs (56 atoms): from 17 s (12 k-points, spin-polarised) to 17 s (40 k-points) on 16 vCPUs (AMD EPYC), summing to 51 s.", "r²SCAN relaxation, 2 runs (56 atoms, 12 k-points): 24 s (7 steps) and 35 s (12 steps) on 16 vCPUs (AMD EPYC).", "r²SCAN single point with band energies, 2 runs (56 atoms, 12 k-points): 12 s (bands at 7 k-points) and 60 s (bands at 73 k-points) on 16 vCPUs (AMD EPYC).", "Together these used 50 vCPU-minutes."]}}